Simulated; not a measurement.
{"formula": "Cu2MgSiS4", "space_group": "Pmn2_1", "property": "doping limits", "method": {"name": "r²SCAN supercells of the charged native defects, at one k-point, corrected for their size, and set against HSE06's band edges", "program": "VASP 6.6.1, with our DFT code for the band edges and the permittivity, and pydefect 0.10.1 for the correction", "known_error": "Where two crystals' limits differed by 0.75 eV or more, the one with the lower value had reached the higher measured carrier density in 26 of 26 p-type pairs, mostly against three oxides, and 36 of 47 n-type ones, and in wide gaps the limits can be too hopeful by 0.7 eV or more."}, "notes": ["The limits are from vacancies of Cu, Mg, Si and S; the vacancy of a whole SiS₄ ion; interstitial Cu, Mg, Si and S; the antisites S on Cu, S on Mg, S on Si, Cu on S, Mg on S, Mg on Cu, Si on Cu, Si on Mg, Cu on Mg, Cu on Si, Mg on Si and Si on S. Net charges are in brackets, with any spin. With its electrons paired, each is taken at its usual charges, or, if it has none, at growing charges of both signs, up to one that is too great for it, and beyond 4 only as far as its ions' full charges lead. Unpaired electrons are tried where one of those states has a level for them. A listed state needn't be the defect's stable one anywhere in the gap, and at a high charge may include carriers that the host traps beside it. No molecular ion was calculated as an interstitial. The supercell has 64 atoms, and its images lie 11.7 Å apart. There, at one mean-value k-point, away from Γ, VASP relaxed 114 defect structures with PBEsol, and then, with r²SCAN, each defect's best at each charge that it held. A relaxation stops, often at its first step in the second functional, once it is predicted to gain under 4 meV more in the first or 8 meV in the second, and that gain is counted. One that runs out of steps may have up to 50 meV left. The size correction (after Kumagai and Oba) uses a static permittivity of 7.8 to 8.3 by axis.", "A limit is the Fermi level at which the first of these native defects costs nothing, and says nothing of whether a dopant dissolves or is shallow.", "The remaining notes are on the crystal's structure and ground state.", "r²SCAN puts Cu's and Ag's filled d levels too high, so such a compound's gap is typically 0.6 to 1.1 eV too narrow, and can close."], "structure": {"cell": {"a": 7.543, "b": 6.406, "c": 6.17}, "sites": [["Cu", "4b", 0.2479, 0.1766, 0], ["Mg", "2a", 0, 0.3439, 0.4897], ["Si", "2a", 0, 0.678, 0.9919], ["S", "2a", 0, 0.3587, 0.889], ["S", "2a", 0, 0.6953, 0.3389], ["S", "4b", 0.2284, 0.8379, 0.8691]], "relaxed_in": "r²SCAN", "starting_structure": "a measured one from the Crystallography Open Database"}, "values": {"host_band_gap_eV": 3.06, "p_type_limit_above_valence_band_eV": 0.21, "n_type_limit_below_conduction_band_eV": 1.93, "growth_for_these_limits": "the best for each doping"}, "ground_state": {"method": "r²SCAN", "program": "our DFT code", "energy_above_hull_meV_per_atom": 2, "magnetic_order": "none"}, "notes_on_the_results": {"notes": ["Aligned by the mean electrostatic potential, HSE06's valence-band top lies 0.77 eV below r²SCAN's, and its conduction-band bottom 0.07 eV above r²SCAN's, whose gap is 2.22 eV with the supercell's settings. HSE06 can make a gap this wide too narrow, and both limits too hopeful. In our tests the limits were up to 0.7 eV too hopeful in main-group oxides and nitrides, and the gaps fell shortest in salts, while those of titanates and a tantalate were about right. The chemical potentials are bounded by the crystal's competing phases, calculated in our DFT code with r²SCAN at 0 K. Any lower form of its own formula is ignored. These energies put the crystal 2 meV per atom above its competing phases of other formulas, which is within the functional's error, so it is taken as level with them, which narrows the chemical potentials' range or fixes them.", "p-type limit: 0.21 eV, counted from the valence-band top into the gap. With the Fermi level there, Mg on Cu (+) costs nothing. By HSE06's edges that is too near the edge to tell whether p-type doping is hindered. This is with chemical potentials, counted from the elements at 0 K, of 0.00 eV for Cu, −2.50 eV for Mg, −0.88 eV for Si and −0.85 eV for S, in equilibrium with elemental Cu, solid Cu₃SiS₄ from Alexandria, solid Mg₂SiS₄ from the Materials Project and solid MgS from the Materials Project. The limit depends on how stable solid Cu₃SiS₄ really is, for which only a predicted structure was used.", "In that growth, with the Fermi level at the valence-band top, the formation energies, in the order in which the donors would pin it, are −0.21 eV for Mg on Cu (+), 0.63 eV for Si on Mg (2+), 0.50 eV for interstitial Cu (+), 1.65 eV for Si on Cu (3+), 1.10 eV for interstitial Mg (2+), 1.44 eV for the S vacancy (2+), 3.84 eV for the SiS₄ vacancy (4+), 2.17 eV for Si on Cu (2+, spin 1/2), 2.65 eV for interstitial Si (2+), 1.57 eV for Si on Mg (+, spin 1/2), 3.18 eV for Mg on S (2+), 1.87 eV for Cu on S (+), 3.82 eV for S on Si (2+), 3.13 eV for interstitial Mg (+, spin 1/2), 3.87 eV for S on Si (+, spin 1/2), 4.05 eV for interstitial Si (+, spin 1/2) and 4.55 eV for Mg on S (+, spin 1/2). Mg on Cu (+) has 4 S at 2.40 to 2.43 Å, where Cu had 4 S at 2.29 to 2.32 Å.", "n-type limit: 1.93 eV, counted from the conduction-band bottom into the gap. With the Fermi level there, Cu on Mg (−) costs nothing. This is with chemical potentials, counted from the elements at 0 K, of 0.00 eV for Cu, −2.50 eV for Mg, −0.40 eV for Si and −0.97 eV for S, in equilibrium with elemental Cu, solid Cu₃SiS₄ from Alexandria, solid Mg₂SiS₄ from the Materials Project and solid Cu₄Si from our own calculations.", "In that growth, with the Fermi level at the conduction-band bottom, the formation energies, in the order in which the acceptors would pin it, are −1.93 eV for Cu on Mg (−), −1.50 eV for the Cu vacancy (−), −2.72 eV for the Mg vacancy (2−), −1.41 eV for Mg on Si (2−), −1.06 eV for Cu on Si (2−, spin 1/2), −1.51 eV for Cu on Si (3−), −0.16 eV for the Mg vacancy (−, spin 1/2), −0.46 eV for the Si vacancy (4−), −0.28 eV for S on Mg (4−), −0.17 eV for S on Mg (3−, spin 1/2), −0.14 eV for the Si vacancy (3−, spin 1/2), 0.15 eV for S on Mg (2−), 0.83 eV for Si on S (2−), 0.89 eV for interstitial S (2−), 0.96 eV for the S vacancy (2−), 2.16 eV for Cu on S (3−), 1.01 eV for Mg on Si (−, spin 1/2), 2.33 eV for Cu on S (2−, spin 1/2), 4.83 eV for Mg on S (4−), 1.39 eV for S on Mg (−, spin 1/2), 1.57 eV for the S vacancy (−, spin 1/2), 1.66 eV for Si on S (−, spin 1/2), 3.94 eV for Mg on S (2−), 2.07 eV for interstitial S (−, spin 1/2), 2.14 eV for Cu on S (−) and 4.19 eV for Mg on S (−, spin 1/2). Where a defect costs more at a greater charge, by these energies it never takes that charge with the Fermi level in the gap. Cu on Mg (−) has 4 S at 2.31 to 2.37 Å, where Mg had 4 S at 2.44 to 2.47 Å.", "The S vacancy (+), interstitial Si (4+), interstitial Si (3+), S on Cu (3+), S on Cu (+), S on Cu (2+), S on Mg (2+), S on Mg (+), Cu on S (3+), Cu on S (2+), Mg on S (4+) and Mg on S (3+) are left out, since each doesn't hold that charge here, and takes electrons from the valence band or from distant atoms. Mg on S (3−) is left out, since it doesn't hold that charge here, and gives electrons to the conduction band or to distant atoms. Whether a defect holds a charge was tested only in PBEsol or r²SCAN, so a state that is left out might be held with the Fermi level between r²SCAN's band edge and HSE06's. The p-type limit lies beyond r²SCAN's own band edge, so such a state could pin the Fermi level sooner. A hole or an electron in a wide orbital that is made of a band's own states is taken to move with that band's edge from r²SCAN to HSE06. The formation energies above include that change, which is 0.77 eV for the Mg vacancy (−, spin 1/2) and 0.77 eV for Mg on Si (−, spin 1/2)."]}, "run_times": {"this_property": ["Our DFT code, r²SCAN single point (16 atoms, 36 k-points): 9 s on 4 vCPUs (AMD EPYC).", "Our DFT code, HSE06 single point with band energies (16 atoms, 36 k-points, bands at 3 k-points): 84 s on 16 vCPUs (AMD EPYC).", "Our DFT code, r²SCAN single point with band energies (16 atoms, 64 k-points, bands at 4 k-points): 11 s on 4 vCPUs (AMD EPYC).", "Our DFT code, r²SCAN DFPT Γ-point phonons, permittivity and Born charges with their ground state (16 atoms, 54 k-points, further k-points of its own for the field's response): 63 s on 16 vCPUs (AMD EPYC).", "pydefect, finite-size charge corrections, 157 runs: 1 to 3 s each on 4 vCPUs, summing to 5.8 min.", "Its runs, timed or not, include those on the perfect crystal, and any on an element, but not those behind its hull of competing phases."]}}